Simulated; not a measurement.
{"formula": "C6H20FeN14O8", "space_group": "P-1", "property": "Bader charges", "method": {"name": "r²SCAN+rVV10, with Bader's analysis of the density", "program": "our DFT code", "known_error": "In our tests on over 100 crystals, our DFT code's and VASP's mean charges of an element differed by 0.01 e in the median, and by about 0.3 e at most, in perchlorates, where our DFT code's match a calculation with all the electrons."}, "notes": ["Sites are numbered by element in the order of the structure's list, and are given only where an element's atoms differ by 0.05 e or more.", "A Bader charge is not an oxidation state: in a salt it's usually smaller, and in an alloy it also counts how the atoms share the space.", "Our own script averages the atoms' charges, and gives any maximum of the density on a bond between two like atoms of a non-metal or metalloid to those atoms.", "The remaining notes are on the crystal's structure and ground state.", "Without a U, the gap in r²SCAN+rVV10 of a compound with moments on an open d shell can be several times too narrow.", "r²SCAN+rVV10 can choose the wrong magnetic order, or give one to a crystal that really has none."], "caution": "The crystal's structure or ground state is in some doubt; see the notes after the results.", "structure": {"cell": {"a": 6.359, "b": 7.405, "c": 10.585, "alpha": 104.14, "beta": 94.81, "gamma": 110.7}, "sites": [["Fe", "1a", 0, 0, 0], ["C", "2i", 0.1253, 0.2874, 0.2896], ["C", "2i", 0.2288, 0.5885, 0.2662], ["C", "2i", 0.27, 0.5668, 0.4966], ["O", "2i", 0.1944, 0.0877, 0.6359], ["O", "2i", 0.2113, 0.1761, 0.899], ["O", "2i", 0.2699, 0.9471, 0.094], ["O", "2i", 0.3643, 0.6394, 0.9662], ["N", "2i", 0.0971, 0.2695, 0.1626], ["N", "2i", 0.1625, 0.4599, 0.1477], ["N", "2i", 0.2087, 0.4872, 0.3593], ["N", "2i", 0.2524, 0.4505, 0.5763], ["N", "2i", 0.3301, 0.5831, 0.6974], ["N", "2i", 0.354, 0.7628, 0.5611], ["N", "2i", 0.3899, 0.7669, 0.6888], ["H", "2i", 0.086, 0.1661, 0.3346], ["H", "2i", 0.2129, 0.1434, 0.8032], ["H", "2i", 0.2087, 0.1969, 0.5964], ["H", "2i", 0.2648, 0.0028, 0.5869], ["H", "2i", 0.2635, 0.5355, 1.0006], ["H", "2i", 0.2902, 0.7506, 0.2894], ["H", "2i", 0.3108, 0.839, 0.0411], ["H", "2i", 0.3382, 0.5889, 0.869], ["H", "2i", 0.3713, 0.2496, 0.9476], ["H", "2i", 0.4025, 0.0426, 0.1622]], "relaxed_in": "r²SCAN+rVV10", "starting_structure": "a measured one from the Crystallography Open Database"}, "values": {"mean_charges_e": {"Fe": 1.56, "C": 1.22, "O": -1.28, "N": -0.69, "H": 0.55}, "charges_of_unlike_sites_e": {"C1": 1.05, "C2": 1.08, "C3": 1.54, "N1": -0.83, "N2": -0.76, "N3": -1.41, "N4": -0.75, "N5": -0.17, "N6": -0.73, "N7": -0.17, "H1": 0.21, "H2": 0.65, "H3": 0.63, "H4": 0.61, "H5": 0.64, "H6": 0.17, "H7": 0.65, "H8": 0.63, "H9": 0.65, "H10": 0.63}, "mean_basin_volumes_Å3": {"Fe": 9.4, "C": 7.4, "O": 18.3, "N": 13.1, "H": 2.6}}, "ground_state": {"method": "r²SCAN+rVV10", "program": "our DFT code", "energy_above_hull_meV_per_atom": 207, "magnetic_order": "ferromagnetic", "kind_of_order_is_decided_in_this_method": false}, "notes_on_the_results": {"notes": ["The remaining notes are on the crystal's structure and ground state.", "Its volume ends 6% smaller than in the measured structure from which it began. The calculation leaves out thermal and zero-point expansion.", "The magnetic order is undecided, since the lowest states are too close to rank with confidence."]}, "run_times": {"this_property": ["Our DFT code, r²SCAN+rVV10 single point with Bader charges (49 atoms, 120 k-points, spin-polarised): 1.7 min on 16 vCPUs (AMD EPYC)."]}}